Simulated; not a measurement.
{"formula": "Na3Ag5Cl8", "space_group": "R-3m", "property": "electric field gradients and quadrupole couplings", "method": {"name": "r²SCAN", "program": "dft", "known_error": "In our tests on 74 crystals, 83 quadrupole couplings of various elements lay typically 10% from the measured ones, and within 25% four times in five, though small ones can be far off."}, "notes": ["The gradients are for atoms at rest. Vzz is the tensor's principal value of largest size. A coupling is the size of eQVzz/h, for the isotope's tabulated quadrupole moment Q (Stone, IAEA, INDC(NDS)-0833, 2021). A site's number counts its element's sites in the structure's order.", "The remaining notes are on the crystal's structure and ground state.", "r²SCAN puts Cu's and Ag's filled d levels too high, so such a compound's gap is typically 1 to 2 eV too narrow, and can close."], "caution": "Some of these results are doubtful; see the notes after them.", "structure": {"cell": {"a": 7.906, "c": 19.162}, "sites": [["Na", "9d", 0.5, 0, 0.5], ["Ag", "3a", 0, 0, 0], ["Ag", "3b", 0, 0, 0.5], ["Ag", "9e", 0.5, 0, 0], ["Cl", "6c", 0, 0, 0.2503], ["Cl", "18h", 0.1662, 0.8338, 0.5839]], "relaxed_in": "r²SCAN", "starting_structure": "a calculated one from the Alexandria database"}, "values": {"sites": {"Na": {"Vzz_1e21_V_per_m2": -0.033, "asymmetry": 0.83, "isotope": "23Na", "quadrupole_coupling_size_MHz": 0.083, "highest_NQR_line_MHz": 0.046}, "Ag1": {"Vzz_1e21_V_per_m2": 0.36, "asymmetry": 0.0}, "Ag2": {"Vzz_1e21_V_per_m2": 0.032, "asymmetry": 0.0}, "Ag3": {"Vzz_1e21_V_per_m2": 0.3, "asymmetry": 0.12}, "Cl1": {"Vzz_1e21_V_per_m2": -0.33, "asymmetry": 0.0, "Vzz_axis": "along c", "isotope": "35Cl", "quadrupole_coupling_size_MHz": 0.643, "highest_NQR_line_MHz": 0.321}, "Cl2": {"Vzz_1e21_V_per_m2": 2.65, "asymmetry": 0.13, "Vzz_axis": "towards a neighbouring Ag", "isotope": "35Cl", "quadrupole_coupling_size_MHz": 5.24, "highest_NQR_line_MHz": 2.63}}}, "ground_state": {"method": "r²SCAN", "program": "dft", "energy_above_hull_meV_per_atom": 6, "magnetic_order": "none"}, "notes_on_the_results": {"notes": ["By Löwdin's projections, Cl1's p orbital along the axis of Vzz holds 1.90 electrons, and the two across it 1.90 each on average; Cl2's p orbital along the axis of Vzz holds 1.86 electrons, and the two across it 1.90 each on average. These counts move charge from anions to cations, so they compare only between sites with like neighbours, and to about 0.03 electron. In our tests an imbalance of under 0.2 electron followed the gradient poorly.", "Where the asymmetry is near 1, Vzz's sign and axis say little."]}, "run_times": {"this_property": ["r²SCAN single point with electric field gradients (16 atoms, 5×5×5 k-mesh): 8 s on 4 vCPUs (AMD EPYC).", "r²SCAN single point (16 atoms, 5×5×5 k-mesh): 14 s on 4 vCPUs (AMD EPYC).", "Together these used 88 vCPU-seconds."]}}